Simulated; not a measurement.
{"formula": "TbAuGe", "space_group": "P6_3mc", "property": "electric field gradients and quadrupole couplings", "method": {"name": "r²SCAN", "program": "our DFT code", "known_error": "These runs use's own PAW data, which differ from the ground state's."}, "notes": ["The gradients are for atoms at rest. Vzz is the tensor's principal value of largest size. A coupling is the size of eQVzz/h, for the isotope's tabulated quadrupole moment Q (Stone, IAEA, INDC(NDS)-0833, 2021).", "Spin–orbit coupling is left out, which can move the gradients at and beside Au. In our tests it moved some heavy elements' by next to nothing, and Bi's in Bi₂Se₃ by over half.", "In our tests on five metals of lanthanides with 4f in the core, each relaxed in both codes, our DFT code's and VASP's gradients at atoms other than the lanthanide and Pt differed by up to a quarter, and small ones and their asymmetries by more.", "Any hyperfine field from the 4f moments of Tb is left out.", "The remaining notes are on the crystal's structure and ground state.", "Tb is calculated as trivalent, with its 4f electrons held in the core, so their moment and levels are left out. Its PAW file is pslibrary's, regenerated with an added f projector that was set by agreement with VASP.", "The ground state's values with spin–orbit coupling are our DFT code's without it, plus the changes that VASP finds in r²SCAN, since our DFT code can't add it with our PAW files that hold 4f electrons in the core."], "caution": "Some of these results are doubtful; see the notes after them.", "structure": {"cell": {"a": 4.429, "c": 7.402}, "sites": [["Tb", "2a", 0, 0, 0], ["Au", "2b", "1/3", "2/3", 0.215], ["Ge", "2b", "1/3", "2/3", 0.791]], "relaxed_in": "r²SCAN", "starting_structure": "a calculated one from the Materials Project"}, "values": {"sites": {"Tb": {"Vzz_1e21_V_per_m2": null}, "Au": {"Vzz_1e21_V_per_m2": 21.2, "asymmetry": 0.0, "Vzz_axis": "along c", "isotope": "197Au", "quadrupole_coupling_size_MHz": 280, "highest_NQR_line_MHz": 140}, "Ge": {"Vzz_1e21_V_per_m2": 3.43, "asymmetry": 0.0, "isotope": "73Ge", "quadrupole_coupling_size_MHz": 16.3, "highest_NQR_line_MHz": 2.71}}}, "ground_state": {"method": "r²SCAN", "program": "our DFT code", "energy_above_hull_meV_per_atom": 0, "magnetic_order_without_4f_moments": "none"}, "notes_on_the_results": {"notes": ["In 10²¹ V/m², Vzz comes out as +0.14 (asymmetry 0.00) at Tb. That isn't given as a value, since the 4f electrons are frozen as a round shell, which leaves out their own gradient.", "By Löwdin's projections in our DFT code, Au's d orbitals hold 9.55 electrons, and dxy + dx²−y² − (dxz + dyz)/2 − dz² is −0.07, with z along the axis of Vzz. These counts move charge from anions to cations, so they compare only between sites with like neighbours, and to about 0.03 electron. A positive imbalance makes Vzz more positive, but uneven p orbitals, which aren't counted, often outweigh it.", "The gradient at Au is less sure than the known error says. Those of linear gold(I) were 11 to 38% too small, and those of square-planar gold(III) up to 1.9 mm/s off, most of all where the measured one is near zero.", "At Ge, a coarser mesh of k-points may change the gradient by up to a quarter, or by 0.04 × 10²¹ V/m² where it is small."]}, "run_times": {"this_property": ["Our DFT code, r²SCAN single point with electric field gradients (6 atoms, 3,971 k-points): 2.0 min on 4 vCPUs (Intel Xeon).", "Our DFT code, r²SCAN single point with electric field gradients on a coarser k-mesh as a check (6 atoms, 1,764 k-points): 23 s on 4 vCPUs (Intel Xeon).", "Our DFT code, r²SCAN single point (6 atoms, 847 k-points): 19 s on 4 vCPUs (AMD EPYC).", "Together these used 11 vCPU-minutes."]}}